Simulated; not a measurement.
{"formula": "MgNi4Zn8", "space_group": "I4/mmm", "property": "orbital make-up of the electronic states", "method": {"name": "r²SCAN, with Löwdin's projections of the states", "program": "our DFT code", "known_error": "In our tests on 61 crystals, our DFT code and VASP agreed within 0.05 eV on a centre and 1 point on a share nine times in ten, but another choice of orbitals often changes a share by 10 to 60% of itself, and typically moves a centre by 0.1 eV, or by 0.3 for an early metal's d and 0.7 for a metal's p."}, "notes": ["Our DFT code projects the states on free atoms' orbitals, made orthogonal by Löwdin's method, and our own script averages over energy, so counts and shares are approximate.", "A shell's centre is the mean energy of the middle 80% of its filled states, over all its element's atoms, and its marks are the means around their 10% and 90% points. Its count includes its share of the bonds, so a formally empty shell has one too.", "In our tests against measurement (in arXiv:1505.05245 and arXiv:2007.11150), r²SCAN put the d states of Zn and Cd 1.6 to 3.2 eV too high.", "Energies are from the Fermi level, and states are counted down to −12 eV, or −17 for Zn 3d. A shell may have gaps between its marks, so its centre is a mean and needn't be a level. Weight in a distant band can pull a mark far out, and the centre too.", "Densities of states are of both spins, and are converged to about 5%, except beside narrow peaks and in dips. Those at the Fermi level are averaged over about 0.1 eV, so beside a steep edge they take in its tail."], "caution": "Some of these results are doubtful; see the notes after them.", "structure": {"cell": {"a": 8.324, "c": 5.019}, "sites": [["Mg", "2a", 0, 0, 0], ["Ni", "8f", 0.25, 0.25, 0.25], ["Zn", "8i", 0.3311, 0, 0], ["Zn", "8j", 0.2763, 0.5, 0]], "relaxed_in": "r²SCAN", "starting_structure": "a calculated one from the Alexandria database"}, "values": {"filled_shells": {"Ni 3d": {"electrons_per_atom": 9.1, "centre_eV": -1.88, "lower_mark_eV": -3.3, "upper_mark_eV": -0.9}, "Zn 3d": {"electrons_per_atom": 10.0, "centre_eV": -7.55, "lower_mark_eV": -8.1, "upper_mark_eV": -7.0}}, "states_at_the_fermi_level_per_eV_per_atom": 0.38, "mean_states_per_eV_per_atom_in_ranges_from_the_fermi_level": {"−1.5 to 0 eV": 0.72, "−0.3 to 0 eV": 0.39, "0 to 0.3 eV": 0.4, "0 to 1.5 eV": 0.3}, "shares_at_the_fermi_level_percent": {"Ni 3d": 40, "Zn 3d": 1, "the rest": 58}, "states_at_the_fermi_level_per_eV_per_atom_of_its_element": {"Ni 3d": 0.5, "Zn 3d": 0.008}}, "ground_state": {"method": "r²SCAN", "program": "our DFT code", "energy_above_hull_meV_per_atom": 16, "magnetic_order": "none"}, "notes_on_the_results": {"notes": ["Within 1.5 eV of the Fermi level the density of states, per eV and atom and averaged over about 0.1 eV, is highest (1.58) at the lower end of that range. Within 1.5 eV of the Fermi level it is lowest (0.20) at +0.75 eV.", "The rest of the states lies in shells that aren't named, such as most elements' outer s, or in no orbital, as between the atoms. At the Fermi level it is so large that the named shells are a poor description. Most metals' empty p shells aren't projected on, so their neighbours' counts and shares take in part of that weight."]}, "run_times": {"this_property": ["Our DFT code, r²SCAN single point with density of states (13 atoms, 8×8×8 k-mesh, 15×15×15 k-mesh for the density of states): 35 s on 16 vCPUs (AMD EPYC)."]}}